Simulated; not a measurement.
{"formula": "Sc8P3Te3S", "space_group": "R-3m", "property": "plasma frequency and Fermi velocity", "method": {"name": "r²SCAN", "program": "The DFT code and BoltzTraP2 26.3.1", "known_error": "In our tests on 28 metals, its plasma frequencies missed the measured ones by 13% in the median and were mostly too high, most of all in the magnets Fe and FeSn, at 1.7 and 2.6 times the measured."}, "notes": ["BoltzTraP2 interpolated the bands from 1313 irreducible k-points. The sums over the Fermi surface are at 300 K, without spin–orbit coupling. The plasma frequency is Drude's, unscreened. All electrons are taken to have one mean free path λ, which isn't calculated. Correlations that make electrons heavier are left out."], "structure": {"cell": {"a": 7.681, "c": 19.747}, "sites": [["Sc", "6c", 0, 0, 0.2339], ["Sc", "18h", 0.1644, 0.8356, 0.0968], ["P", "9d", 0.5, 0, 0.5], ["Te", "9e", 0.5, 0, 0], ["S", "3b", 0, 0, 0.5]], "relaxed_in": "r²SCAN", "starting_structure": "a calculated one from the Alexandria database"}, "values": {"plasma_frequency_eV": 2.34, "rms_fermi_velocity_1e5_m_per_s": 3.07, "resistivity_times_mean_free_path_1e-16_ohm_m2": 30.4, "lowest_plasma_frequency_eV": 1.37, "highest_plasma_frequency_eV": 2.69, "resistivity_times_mean_free_path_along_best_axis_1e-16_ohm_m2": 23.4, "resistivity_times_mean_free_path_along_worst_axis_1e-16_ohm_m2": 75.5}, "ground_state": {"method": "r²SCAN", "program": "dft", "energy_above_hull_meV_per_atom": 81, "magnetic_order": "none"}, "notes_on_the_results": {"notes": ["The plasma frequency is 2.69 eV in the ab plane and 1.37 along c, with a root mean square of 2.34. On their own k-mesh, these sums have 0.50 states per eV and atom at the Fermi level.", "The resistivity times λ is 23.4 × 10⁻¹⁶ Ω m² in the ab plane and 75.5 along c, with a harmonic mean of 30.4."]}, "run_times": {"this_property": ["r²SCAN single point with band energies, 9 runs (15 atoms, 5×5×5 k-mesh): from 9 s (bands at 32 k-points) to 70 s (bands at 1,313 k-points) on 16 vCPUs (AMD EPYC), summing to 4.0 min.", "BoltzTraP2, band interpolation and Boltzmann transport, 5 runs (15 atoms, 7 bands): from 3 s (32 irreducible k-points) to 11 s (1,313 irreducible k-points) on 4 vCPUs (AMD EPYC), summing to 24 s.", "Together these used 66 vCPU-minutes."]}}